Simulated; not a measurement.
{"formula": "BaIr2F12", "space_group": "P-1", "property": "spontaneous polarisation and its reversal", "method": {"name": "the symmetry of the structure as r²SCAN+rVV10 relaxed it, within 0.03 Å", "program": "dft", "known_error": "A shallow polar well can be lost in this method, as that of SbSI, a real ferroelectric, was in our tests."}, "notes": ["The values leave out spin–orbit coupling.", "The remaining notes are on the crystal's structure and ground state.", "The ground state's two gaps alone don't show whether spin–orbit coupling has inverted the bands.", "Without a U, the gap in r²SCAN+rVV10 of a compound with moments on an open d shell can be several times too narrow.", "With spin–orbit coupling a gap in r²SCAN+rVV10 is usually too narrow, unless the bands are inverted, so it needn't be nearer the real one than the gap without.", "The magnetic orders were compared without spin–orbit coupling, which is strong on Ir, and can change which is lowest.", "r²SCAN+rVV10 can choose the wrong magnetic order, or give one to a crystal that really has none."], "caution": "The crystal's structure or ground state is in some doubt; see the notes after the results.", "values": {"spontaneous_polarisation_μC_per_cm2": 0}, "structure": {"cell": {"a": 4.872, "b": 4.965, "c": 8.716, "alpha": 92.6, "beta": 102.25, "gamma": 97.04}, "sites": [["Ba", "1a", 0, 0, 0], ["Ir", "2i", 0.3129, 0.3954, 0.725], ["F", "2i", 0.0449, 0.8254, 0.3037], ["F", "2i", 0.1544, 0.6806, 0.623], ["F", "2i", 0.2247, 0.5363, 0.9135], ["F", "2i", 0.3315, 0.3725, 0.2247], ["F", "2i", 0.398, 0.239, 0.5513], ["F", "2i", 0.4619, 0.1108, 0.8519]], "relaxed_in": "r²SCAN+rVV10", "starting_structure": "a calculated one from the Open Quantum Materials Database"}, "ground_state": {"method": "r²SCAN+rVV10", "program": "dft", "energy_above_hull_meV_per_atom": 0, "magnetic_order": "antiferromagnetic", "kind_of_order_is_decided_in_this_method": false}, "notes_on_the_results": {"notes": ["The polar starting structure relaxes into one that isn't polar, and so has nothing to reverse.", "The remaining notes are on the crystal's structure and ground state.", "The crystal's relaxation began in space group P1 with 15 atoms in the primitive cell, and ended within 0.03 Å of the higher symmetry of space group P-1.", "The magnetic order is undecided, since the lowest states are too close to rank with confidence.", "The gap depends on the order: in r²SCAN+rVV10 and on the same k-points, another state, with a net moment of 4.0 μB per formula unit, has a gap that is 0.09 eV narrower.", "By the formula's charges, its Ir has four 5d electrons, and in an octahedron spin–orbit coupling usually leaves such an ion with no moment (J = 0). So the real crystal may well have no moments on Ir, and no order of them. In our tests K₂OsBr₆ and Ba₂YIrO₆ kept their moments even with the coupling, though both are really non-magnetic (Warzanowski et al., doi:10.1103/PhysRevB.108.125120, 2023; and Hammerath et al., arXiv:1707.06027, 2017)."]}}